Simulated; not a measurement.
{"formula": "VPd9Cu2", "space_group": "P4/mmm", "property": "relaxed structure and formation energy", "method": {"name": "r²SCAN", "program": "dft", "known_error": "On magnetic metals in our tests, it missed measured formation enthalpies by 0.08 eV per atom and volumes by 2% on average. Its competing phases and elements may have used any of our builds. Put on one zero, their energies agreed within 0.13 meV per atom in nine of ten, but about one magnetic run in fifty ended in another state."}, "notes": ["A learned potential took the relaxation's first steps, and DFT finished it. No distortion of lower symmetry was looked for, except any that an order of spins or orbitals brings, so the crystal may be unstable against one.", "The hull is built from a list of measured and predicted phases of these elements, in the same method. Most of those were relaxed by a learned potential and then loosely by DFT, which in a few left the potential's cell as it was.", "In our tests the cohesive energies of 22 transition metals missed by 0.4 eV per atom on average, and a compound carries its elements' errors in proportion.", "The states at the Fermi level are averaged over about 0.1 eV.", "A label such as Pd1 counts that element's sites, in the structure's order.", "The formation energy is relative to bcc V, fcc Pd (ferromagnetic in r²SCAN, unlike the real metal; the moments lower that metal by about 10 meV per Pd atom) and fcc Cu.", "Our list of phases has no other structure of this formula, so none was compared.", "r²SCAN can give a metal moments that are too large, or that the real one lacks, and can choose the wrong order."], "values": {"formation_energy_eV_per_atom": -0.14, "energy_above_hull_meV_per_atom": 25, "cohesive_energy_eV_per_atom": 4.25, "band_gap_eV": 0.0, "states_at_fermi_level_per_eV_per_atom": 1.05, "unenhanced_sommerfeld_coefficient_mJ_per_K2_per_mol_of_atoms": 2.47, "density_g_per_cm3": 11.01, "volume_Å3_per_atom": 14.28, "magnetic_order": "antiferromagnetic", "kind_of_order_is_decided_in_this_method": true, "net_moment_μB_per_formula_unit": 0.0, "dimensions_of_bonding": 3, "is_polar": false, "nearest_neighbours_Å": {"Pd–Cu": 2.7, "Pd–Pd": 2.72, "V–Pd": 2.72}, "neighbours": {"V": "12 Pd at 2.72 Å [cuboctahedron]", "Pd1": "8 Pd at 2.72 Å and 4 V at 2.72 Å [cuboctahedron]", "Pd2": "4 Cu at 2.70 Å and 8 Pd (4 at 2.72 and 4 at 2.73 Å) [cuboctahedron]", "Pd3": "4 Cu at 2.72 Å and 8 Pd (4 at 2.72 and 4 at 2.73 Å) [cuboctahedron]", "Pd4": "2 V at 2.72 Å, 8 Pd at 2.72 Å and 2 Cu at 2.75 Å [cuboctahedron]", "Cu": "12 Pd (4 at 2.70, 4 at 2.72 and 4 at 2.75 Å) [cuboctahedron]"}, "shortest_distances_of_other_pairs_Å": {"Cu–Cu": 3.79, "V–V": 3.85, "V–Cu": 3.89}, "lowest_mixture_of_other_formulas": [{"formula": "VPd8", "space_group": "I4/mmm", "share_of_atoms": 0.5, "formation_energy_eV_per_atom": -0.173, "structure_is_by_analogy": true}, {"formula": "PdCu", "space_group": "Pm-3m", "share_of_atoms": 0.333, "formation_energy_eV_per_atom": -0.124, "structure_is_from": "the Materials Project"}, {"formula": "VPd5", "space_group": "Cmmm", "share_of_atoms": 0.167, "formation_energy_eV_per_atom": -0.224, "structure_is_from": "Alexandria"}], "energy_above_that_mixture_meV_per_atom": 25}, "structure": {"cell": {"a": 3.85, "c": 11.563}, "sites": [["V", "1a", 0, 0, 0], ["Pd", "1c", 0.5, 0.5, 0], ["Pd", "2e", 0, 0.5, 0.5], ["Pd", "2h", 0.5, 0.5, 0.3327], ["Pd", "4i", 0, 0.5, 0.166], ["Cu", "2g", 0, 0, 0.3362]], "relaxed_in": "r²SCAN", "before_relaxation": {"source": "a calculated one from the Alexandria database", "space_group": "P4/mmm", "cell": {"a": 3.89, "c": 11.669}, "sites": [["V", "1a", 0, 0, 0], ["Pd", "1c", 0.5, 0.5, 0], ["Pd", "2e", 0, 0.5, 0.5], ["Pd", "2h", 0.5, 0.5, 0.3312], ["Pd", "4i", 0, 0.5, 0.1627], ["Cu", "2g", 0, 0, 0.3353]]}}, "run_times": {"relaxation_and_ground_state": ["The learned potential PET-OMat, first guess at the structure, which DFT may not use (12 atoms): 9 s on 4 vCPUs (AMD EPYC).", "r²SCAN single point, 3 runs (12 atoms): from 11 s (50 k-points, spin-polarised) to 17 s (256 k-points, spin-polarised, light settings) on 4 vCPUs (AMD EPYC), summing to 44 s.", "r²SCAN single point, 7 runs (spin-polarised): from 17 s (12 atoms, 486 k-points) to 40 s (24 atoms, 294 k-points) on 16 vCPUs, summing to 3.1 min.", "r²SCAN relaxation (12 atoms, 256 k-points, spin-polarised, 5 steps): 20 s on 16 vCPUs (AMD EPYC).", "r²SCAN single point (24 atoms, 294 k-points, spin-polarised): 8.9 min on 16 vCPUs (AMD EPYC).", "r²SCAN single point with band energies (24 atoms, 294 k-points, bands at 72 k-points, spin-polarised): 73 s on 16 vCPUs (AMD EPYC).", "Together these used 3.7 vCPU-hours."]}}